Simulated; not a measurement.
{"property": "segregation of a dopant, solute or vacancy to a planar fault", "host": "Ir", "host_structure": "fcc", "fault": "coherent twin boundary on (1 1 1)", "guest": "Ge on a site of Ir", "series": ["Guests on sites of Ir at the coherent twin boundary on (1 1 1) in fcc Ir"], "definition": "A segregation energy is that of the cell with the guest at a site, less that with it at the reference, 8.9 Å from the fault's middle. A negative one means that the fault binds the guest.", "method": "r²SCAN, with plane waves and PAW, in a fixed periodic cell of 192 sites, in which the faults lie 18 Å apart and the guest 9.4 Å from its images. The learned potential PET-MAD, which knows no charge, relaxed 15 starts, with the guest or its neighbours pushed off each site. r²SCAN relaxed every atom, from each ideal site, keeping each start's symmetry. The plane waves faded out smoothly about a cutoff of 570 eV, with Gaussian smearing of 0.2 eV, and energies are taken to zero width. It was relaxed on 4×4×1 k-points, and its energy is on 7×7×2. The DFT code's search for lower electronic states ran on each final structure, on the coarser mesh, and included magnetic ones. PBEsol and RPBE repeated the main sites as single points on r²SCAN's structures, at 330 and 330 eV. The structures were scaled by 0.996 for PBEsol and 1.011 for RPBE, which brings the pure host to that functional's own volume. There is no spin–orbit coupling, and no vibration or temperature. Neighbours are listed out to 3.32 Å, or to 1.22 times the nearest one's distance if that is more.", "known_errors": "No segregation energy has been checked directly. The changes that they imply in an intrinsic fault's energy missed their check against four measured alloys of Cu and Ag, with 5 to 10% of solute: all fell, as measured, but the median error was 75% (8 mJ/m²), and the three of Cu fell too far. Wider or longer cells, or denser k-meshes, moved the energies of ten substitutional solutes in nonmagnetic elemental metals by 0.005 eV (5%) on average, and at most by 0.02. Larger cells weren't tried in compounds. A search with three times the starts and no symmetry changed one of 13 cases drawn at random, none of them an interstitial, by over 0.01 eV. That was Ni in TiN, by 0.06, which can leave its site in several directions. A metal's expansion is an estimate, corrected by the finer mesh's stress and a guessed stiffness, and can differ by 0.05 Å from its relaxed structure's.", "segregation_energy_on_the_site_nearest_the_fault's_middle_eV": {"r2SCAN": -0.106, "PBEsol": -0.112, "RPBE": -0.106}, "agreement": "The methods agree on the sign. They span 0.006, or 6% of their mean size.", "sites": [{"height_ang": 0.0, "segregation_energy_eV": {"r2SCAN": -0.106, "PBEsol": -0.112, "RPBE": -0.106}, "r2SCAN": {"without_the_guest": {"stacking": "hexagonal", "neighbours_ang": "6 Ir at 2.719, 6 Ir at 2.727", "bader_charge_e": -0.02}, "neighbours_ang": "12 Ir at 2.722", "move_off_the_site_ang": 0.0, "bader_charge_e": 0.71, "segregation_on_the_coarser_mesh_eV": -0.093}}, {"height_ang": -2.23, "segregation_energy_eV": {"r2SCAN": -0.1, "PBEsol": -0.088, "RPBE": -0.085}, "r2SCAN": {"without_the_guest": {"stacking": "cubic", "neighbours_ang": "3 Ir at 2.710, 6 Ir at 2.719, 3 Ir at 2.727", "bader_charge_e": 0.01}, "neighbours_ang": "9 Ir at 2.713, 3 Ir at 2.736", "move_off_the_site_ang": 0.02, "bader_charge_e": 0.74, "segregation_on_the_coarser_mesh_eV": -0.097}}, {"height_ang": -4.44, "segregation_energy_eV": {"r2SCAN": 0.038}, "r2SCAN": {"without_the_guest": {"stacking": "cubic", "neighbours_ang": "3 Ir at 2.710, 9 Ir at 2.720", "bader_charge_e": 0.0}, "neighbours_ang": "9 Ir at 2.716, 3 Ir at 2.722", "move_off_the_site_ang": 0.01, "bader_charge_e": 0.73, "segregation_on_the_coarser_mesh_eV": 0.04}}, {"height_ang": -6.66, "segregation_energy_eV": {"r2SCAN": 0.016}, "r2SCAN": {"without_the_guest": {"stacking": "cubic", "neighbours_ang": "12 Ir at 2.720", "bader_charge_e": 0.0}, "neighbours_ang": "6 Ir at 2.715, 3 Ir at 2.725, 3 Ir at 2.732", "move_off_the_site_ang": 0.0, "bader_charge_e": 0.72, "segregation_on_the_coarser_mesh_eV": 0.028}}, {"height_ang": -8.88, "role": "the reference", "stands_at_eV": 0.0, "r2SCAN": {"without_the_guest": {"stacking": "cubic", "neighbours_ang": "12 Ir at 2.719", "bader_charge_e": 0.0}, "neighbours_ang": "6 Ir at 2.715, 6 Ir at 2.726", "move_off_the_site_ang": 0.0, "bader_charge_e": 0.72}}], "change_in_the_fault's_energy_for_each_percent_of_those_sites_mJ_per_m2": {"about": "It's an estimate for dilute guests spread at random, with no segregation. One part sums the energies on the 5 atomic planes of Ir nearest the fault, and is uncertain by about 2.0, from the reference alone. The other is from the fault's own stress, as each per cent changes the lattice by +0.005%, taken as alike along all axes.", "r2SCAN": -5.8, "its_parts": {"from_the_sites": -5.8, "from_the_lattice": 0.0}}, "relaxation_volume_at_the_reference_from_the_cell's_pressure_r2SCAN_ang3": 0.2, "clean_fault_r2SCAN": {"energy_mJ_per_m2": 203, "expansion_along_the_normal_ang": 0.0, "volume_for_each_site_ang3": 14.22}, "perfect_crystal_r2SCAN": {"space_group": "Fm-3m (225)", "unstrained_cell_to_which_the_indices_refer": {"a_ang": 3.845, "b_ang": 3.845, "c_ang": 3.845, "alpha": 90.0, "beta": 90.0, "gamma": 90.0}, "bulk_modulus_at_fixed_shape_and_sites_GPa": 377}, "structures_r2SCAN": {"about": "The atoms are those nearest the guest, in Å from it, with z along the fault's normal.", "cell_ang": [[8.157, -4.709, 0.0], [0.0, 9.419, 0.0], [0.0, 0.0, 35.528]], "at_a_height_of_0.0_ang": ["Ge 0.000 0.000 0.000", "Ir -1.360 0.785 -2.222", "Ir -1.360 0.785 2.222", "Ir 0.000 -1.570 -2.222", "Ir 0.000 -1.570 2.222", "Ir 1.360 0.785 -2.222", "Ir 1.360 0.785 2.222", "Ir 1.355 2.364 0.000", "Ir 2.724 -0.009 0.000", "Ir -1.370 -2.355 0.000", "Ir 1.370 -2.355 0.000", "Ir -2.724 -0.009 0.000", "Ir -1.355 2.364 0.000", "Ir -2.714 -1.567 -2.227", "Ir -2.714 -1.567 2.227", "Ir 2.714 -1.567 -2.227", "Ir 2.714 -1.567 2.227", "Ir 0.000 3.134 -2.227", "Ir 0.000 3.134 2.227", "Ir -1.358 -0.784 -4.435", "Ir -1.358 -0.784 4.435", "Ir 0.000 1.568 -4.435", "Ir 0.000 1.568 4.435", "Ir 1.358 -0.784 -4.435", "Ir 1.358 -0.784 4.435", "Ir 4.075 2.352 0.000", "Ir 0.000 -4.705 0.000", "Ir -4.075 2.352 0.000", "Ir 4.078 0.788 -2.230", "Ir 4.078 0.788 2.230"], "at_the_reference": ["Ge 0.000 0.000 0.000", "Ir 1.357 2.351 0.000", "Ir 2.715 0.000 0.000", "Ir -1.357 -2.351 0.000", "Ir 1.357 -2.351 0.000", "Ir -2.715 0.000 0.000", "Ir -1.357 2.351 0.000", "Ir 1.362 0.786 -2.227", "Ir -1.362 -0.786 2.227", "Ir 1.362 -0.786 2.227", "Ir 0.000 -1.572 -2.227", "Ir 0.000 1.572 2.227", "Ir -1.362 0.786 -2.227", "Ir 2.715 1.567 2.217", "Ir -2.715 -1.567 -2.217", "Ir 0.000 -3.135 2.217", "Ir 2.715 -1.567 -2.217", "Ir -2.715 1.567 2.217", "Ir 0.000 3.135 -2.217", "Ir 4.078 2.355 0.000", "Ir 0.000 4.709 0.000", "Ir 4.078 -2.355 0.000", "Ir 2.723 -3.139 2.220", "Ir 1.357 -3.928 -2.220", "Ir -1.357 3.928 2.220", "Ir -2.723 3.139 -2.220", "Ir 1.358 0.784 4.446", "Ir -1.358 -0.784 -4.446", "Ir 0.000 -1.569 4.446", "Ir 1.358 -0.784 -4.446"]}, "run_times": ["r²SCAN relaxation of the perfect crystal, in the DFT code (1 atoms): 14 s on 8 vCPUs (AMD EPYC).", "r²SCAN relaxation of a fault, with single points of it and of the perfect crystal, in the DFT code, in which at least one calculation stopped for want of memory (16 atoms): 831 s on 16 vCPUs (AMD EPYC).", "a search of a guest's sites and forms on the learned potential PET-MAD (192 atoms): 67 s on 16 vCPUs (AMD EPYC).", "r²SCAN runs of the wide cell without a guest, in the DFT code (192 atoms): 149 s on 16 vCPUs (Intel Xeon).", "r²SCAN runs of the wide cell without a guest, in the DFT code (192 atoms): 569 s on 32 vCPUs (AMD EPYC).", "r²SCAN relaxation and single point of a guest at one site, in the DFT code, 5 runs (192 atoms): 2,242 to 3,548 s each on 32 vCPUs (AMD EPYC, Intel Xeon).", "PBEsol search for the perfect crystal's volume, in the DFT code (1 atoms): 5 s on 8 vCPUs (AMD EPYC).", "PBEsol single points on r²SCAN's structures, in the DFT code, 3 runs (192 atoms): 1,301 to 1,569 s each on 16 vCPUs (AMD EPYC, Intel Xeon).", "RPBE search for the perfect crystal's volume, in the DFT code (1 atoms): 4 s on 8 vCPUs (AMD EPYC).", "RPBE single points on r²SCAN's structures, in the DFT code, 3 runs (192 atoms): 705 to 1,609 s each on 16 vCPUs (AMD EPYC, Intel Xeon)."]}